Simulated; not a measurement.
{"formula": "V5O9", "space_group": "P-1", "property": "relaxed structure and ground state", "method": {"name": "PBE0", "program": "dft", "in_general": "The crystal is relaxed with density functional theory in a plane-wave PAW code, using PBE0, a hybrid functional with a quarter of exact exchange, with spin. DFT starts from a learned potential's guess (PET-MAD or PET-OMat) where that lies near the starting structure, and from the starting structure too where the guess goes far. A few collinear magnetic orders are tried wherever a moment survives, and the relaxation keeps the starting symmetry unless such an order lowers it. All this is at 0 K, for perfectly ordered crystals, without zero-point energy, spin–orbit coupling, a Hubbard U or long-range dispersion forces. Here r²SCAN relaxes each crystal first and searches its magnetic orders. PBE0 then relaxes it again on a coarser k-mesh, and its energy is corrected to the usual mesh by the change that r²SCAN shows between the two. In HSE06, where we tested it, that leaves an error of about 2 meV per atom in an insulator, and up to 20 in a metal. Where both functionals give a crystal no moments and a gap of over 0.15 eV, and r²SCAN shows that the coarser mesh displaces its structure, that is corrected in the same way."}, "caution": "Some of these results are doubtful; see the notes after them.", "structure": {"cell": {"a": 5.496, "b": 6.929, "c": 8.413, "alpha": 70.81, "beta": 74.83, "gamma": 72.16}, "sites": [["V", "1a", 0, 0, 0], ["V", "1c", 0, 0.5, 0], ["V", "2i", 0.2629, 0.1843, 0.5768], ["V", "2i", 0.2787, 0.677, 0.5866], ["V", "2i", 0.3685, 0.663, 0.191], ["V", "2i", 0.3621, 0.139, 0.2166], ["O", "2i", 0.0324, 0.6902, 0.7544], ["O", "2i", 0.0579, 0.7022, 0.4247], ["O", "2i", 0.1007, 0.688, 0.0825], ["O", "2i", 0.2583, 0.9535, 0.1437], ["O", "2i", 0.2808, 0.9997, 0.7932], ["O", "2i", 0.3144, 0.961, 0.4676], ["O", "2i", 0.3725, 0.3447, 0.9775], ["O", "2i", 0.4104, 0.3507, 0.3272], ["O", "2i", 0.4193, 0.3689, 0.6326]], "relaxed_in": "PBE0", "starting_structure": "a measured one from the Crystallography Open Database", "before_relaxation": {"space_group": "P-1", "cell": {"a": 5.472, "b": 7.002, "c": 8.352, "alpha": 69.5, "beta": 75.09, "gamma": 71.01}, "sites": [["V", "1a", 0, 0, 0], ["V", "1c", 0, 0.5, 0], ["V", "2i", 0.2776, 0.1763, 0.5753], ["V", "2i", 0.2829, 0.6731, 0.5795], ["V", "2i", 0.3466, 0.6634, 0.203], ["V", "2i", 0.35, 0.1549, 0.208], ["O", "2i", 0.0272, 0.6879, 0.7593], ["O", "2i", 0.063, 0.7005, 0.4184], ["O", "2i", 0.085, 0.6939, 0.0793], ["O", "2i", 0.2566, 0.9657, 0.1373], ["O", "2i", 0.2822, 0.9892, 0.8004], ["O", "2i", 0.3109, 0.9667, 0.4596], ["O", "2i", 0.3743, 0.3509, 0.977], ["O", "2i", 0.4056, 0.3499, 0.3226], ["O", "2i", 0.4173, 0.3655, 0.6333]]}}, "values": {"volume_Å3_per_atom": 10.12, "density_g_per_cm3": 4.67, "band_gap_eV": 2.24, "least_direct_gap_eV": 2.35, "magnetic_order": "ferromagnetic", "net_spin_moment_μB_per_formula_unit": 7.0, "largest_atomic_spin_moment_μB": 1.53}, "measured": ["Measured at an unlisted temperature: a = 5.472 Å, b = 7.002 Å, c = 8.352 Å, α = 69.50°, β = 75.09° and γ = 71.01° (Journal of Solid State Chemistry, 1991; COD 1008536). The relaxed volume is 1.3% larger. In the measured cell, the relaxed fractional coordinates put every atom within 0.14 Å of its measured place."], "notes_on_the_results": {"notes": ["Relaxed V₅O₉: space group P-1, 28 atoms in the primitive cell, 10.12 Å³ per atom, 4.67 g/cm³", "Neighbours: V1, V2 and V6 have 6 O at 1.87 to 2.12 Å [VO₆ octahedron, uneven bonds, angles 78 to 102°]. V3 and V5 have 6 O at 1.70 to 2.27 Å [VO₆ octahedron, uneven bonds, angles 73 to 109°]. V4 has 6 O (1 at 1.69 and 5 at 1.94 to 2.17 Å) [VO₆ octahedron, uneven bonds, angles 75 to 108°]. O1 has 3 V (1 at 1.69, 1 at 2.05 and 1 at 2.12 Å). O2 has 3 V (1 at 1.70, 1 at 1.98 and 1 at 2.27 Å, the nearest two 130° apart). O3, O4 and O5 have 3 V at 1.85 to 2.00 Å. O6, O8 and O9 have 4 V at 1.94 to 2.22 Å. O7 has 3 V (1 at 1.73, 1 at 1.99 and 1 at 2.05 Å). The shortest V–V distance is 2.82 Å.", "Formation energy: −2.690 eV per atom, from bcc V (space group Im-3m) and O₂ molecules.", "Magnetism: undecided, since PBE0 can't rank its best parallel and opposed orders. The results here are for the one that is ferromagnetic, with a net moment of 7.00 μB per formula unit (μ₀M = 0.576 T). The moments within atomic spheres, whose radii are about 0.4 of each atom's shortest bond and so grow with it, are V1 1.53, V2 1.48, V3 0.77, V4 0.78, V5 0.85, V6 1.45, O1 −0.07, O2 −0.06, O7 −0.06 μB. r²SCAN searched the magnetic orders from 46 collinear starts, and its best with opposed spins was then relaxed in PBE0, as were parallel spins. In PBE0 it lies 0.5 meV per V below them, which is too little to rank them. In r²SCAN itself, the best order with opposed spins lies 17.5 meV per V above parallel spins.", "PBE0 began from r²SCAN's result, and ran on a coarser k-mesh. r²SCAN makes this crystal a metal, unlike PBE0, so it can't correct the energy for that mesh, which may leave it off by a few meV per atom.", "r²SCAN had relaxed the crystal to 9.97 Å³ per atom.", "The first relaxation, in r²SCAN, ended with no gap, so PBE0 was also started from the starting structure. That start ended within 4 meV per atom of the first, which is too near to rank them on these k-meshes. The first one's result is given.", "Band gap (PBE0): 2.24 eV, indirect, from the zone-boundary point k = (0, 0.5, 0) to a point near k = (0.4, 0, 0.07). Both edges belong to the majority spin. The least direct gap within one spin is 2.35 eV, at the zone-boundary point k = (0, 0.5, 0). Here k is in the reciprocal axes of the conventional cell. On this structure r²SCAN has no gap."]}, "run_times": {"this_calculation": ["The learned potential PET-OMat, first guess at the structure, which DFT may not use (28 atoms): 11 s on 4 vCPUs (AMD EPYC).", "r²SCAN single point, 58 runs: from 17 s (28 atoms, 72 k-points, light settings) to 9.2 min (56 atoms, 40 k-points, spin-polarised, light settings) on 4 vCPUs, summing to 1.8 h.", "r²SCAN single point, 52 runs (spin-polarised): from 10 s (28 atoms, 45 k-points) to 5.0 min (56 atoms, 180 k-points) on 16 vCPUs, summing to 44 min.", "r²SCAN single point, 4 runs (spin-polarised, light settings): from 3 s (28 atoms, 80 k-points) to 4 s (56 atoms, 36 k-points) on one H100 GPU, summing to 15 s.", "r²SCAN relaxation, 5 runs (spin-polarised): from 88 s (28 atoms, 140 k-points, 9 steps) to 3.1 min (56 atoms, 80 k-points, 8 steps) on 16 vCPUs (AMD EPYC), summing to 11 min.", "r²SCAN relaxation (28 atoms, 160 k-points, spin-polarised, 10 steps): 10 s on one H100 GPU.", "r²SCAN+U single point, 77 runs: from 13 s (28 atoms, 24 k-points, spin-polarised, light settings) to 7.2 min (56 atoms, 40 k-points, spin-polarised, light settings) on 4 vCPUs, summing to 2.6 h.", "r²SCAN+U single point, 22 runs: from 10 s (28 atoms, 60 k-points, spin-polarised, light settings) to 2.7 min (28 atoms, 378 k-points, spin-polarised) on 16 vCPUs, summing to 17 min.", "r²SCAN+U single point, 6 runs (spin-polarised): from 4 s (28 atoms, 45 k-points) to 9 s (56 atoms, 48 k-points, light settings) on one H100 GPU, summing to 29 s.", "r²SCAN+U search for the lowest filling of the orbitals, 4 runs (28 atoms, 12 k-points, spin-polarised, light settings): 24 s to 18 min each on 4 vCPUs (Intel Xeon), summing to 31 min.", "r²SCAN+U single point, 3 runs (spin-polarised, light settings): from 73 s (56 atoms, 32 k-points) to 12 min (28 atoms, 72 k-points) on 16 vCPUs (AMD EPYC), summing to 16 min.", "r²SCAN+U single point, 2 runs (28 atoms, spin-polarised, light settings): 2.4 min (60 k-points) and 2.6 min (72 k-points) on 4 vCPUs.", "r²SCAN+U single point (28 atoms, 72 k-points, spin-polarised, light settings): 47 s on one H100 GPU.", "PBE0 single point, 3 runs (28 atoms, spin-polarised): from 98 s (24 k-points) to 3.6 min (60 k-points) on 16 vCPUs, summing to 7.4 min.", "PBE0 single point, 2 runs (56 atoms, 12 k-points, spin-polarised): 68 s to 3.3 min each on 32 vCPUs (AMD EPYC).", "PBEsol+U single point, 10 runs (spin-polarised): from 14 s to 27 s (both of those: 56 atoms, 6 k-points) on 4 vCPUs, summing to 3.4 min.", "PBEsol+U search for the lowest filling of the orbitals, 2 runs (28 atoms, 12 k-points, spin-polarised, light settings): 1.7 to 7.0 min each on 4 vCPUs.", "PBEsol+U search for the lowest filling of the orbitals (56 atoms, 6 k-points, spin-polarised, light settings): 3.4 min on 16 vCPUs (AMD EPYC).", "PBEsol+U search for the lowest filling of the orbitals (56 atoms, 6 k-points, spin-polarised, light settings): 72 s on one H100 GPU.", "PBEsol+U single point, 2 runs (spin-polarised): 30 s (28 atoms, 12 k-points) and 5.3 min (56 atoms, 6 k-points) on 4 vCPUs (AMD EPYC).", "PBE0 single point, 2 runs (28 atoms, 24 k-points, spin-polarised): 9.2 to 16 min each on 16 vCPUs (AMD EPYC).", "PBE0 single point, 2 runs (56 atoms, 12 k-points, spin-polarised): 12 min to 2.1 h each on 32 vCPUs.", "PBE0 relaxation, 2 runs (56 atoms, 12 k-points, spin-polarised): 10 min (14 steps) and 15 min (11 steps) on 32 vCPUs.", "PBE0 relaxation, 2 runs (28 atoms, 24 k-points, spin-polarised): 10 min (12 steps) and 37 min (11 steps) on 16 vCPUs.", "r²SCAN single point with band energies, 4 runs (28 atoms, 336 k-points, spin-polarised): from 73 s (bands at 45 k-points) to 2.9 min (bands at 202 k-points) on 16 vCPUs (AMD EPYC), summing to 8.5 min.", "PBE0 single point with band energies (28 atoms, 60 k-points, bands at 11 k-points, spin-polarised): 3.8 min on 16 vCPUs (AMD EPYC).", "Together these used 161 vCPU-hours and 2.9 min of an H100."]}}